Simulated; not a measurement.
{"material": "Au₃Cu on diamond(001)", "family": "contacts to diamond", "design": {"semiconductor": "diamond", "face": "(001)", "contact": "Au3Cu", "termination": null}, "name": "Au₃Cu on diamond(001)", "semiconductor": "diamond", "semiconductor_face": "(001)", "contact": "Au3Cu", "contact_structure": "relaxed from COD 1510492", "contact_space_group": "Pm-3m", "spin": "none, so any magnetic order is left out", "terminating_element": null, "segregated_element": null, "method": "Periodic cells of alternating semiconductor and contact, each with two interfaces and its own orientation of the contact, which takes the strain. The learned potential PET-MAD chose each cell's endings and arrangement. Our DFT code then relaxed all but the semiconductor's middle in r²SCAN (PAW, 480 eV). A barrier joins r²SCAN's Fermi level to the bulk's HSE06 band edges through the electrostatic potential in that middle, with spin–orbit coupling in the valence edge. It and the interface energy are means of the cell's two interfaces. The interface energy is against the bulk semiconductor and the strained contact, whose strain energy is the learned potential's, at the chemical potentials given, which are in the middle of any range that is left free, and against the pure element for any added atoms. That with no reservoir has each cell at the potentials that favour it least, of those that the two crystals allow. A relaxation has settled once its forces are under 0.12 eV/Å and the next step promises under 0.03 eV, or once they are under 0.35 eV/Å and two steps have gained under 0.03 eV.", "check_against_measurements": {"summary": "This method failed its comparison with measurements on such contacts. Against published hole barriers of 38 contacts on bare or terminated diamond, it was 0.62 eV off (root mean square), and 0.31 eV too high on average. The difference between two contacts or terminations was 0.66 eV off, which ties with the 0.67 eV of predicting none. Compounds and interface energies are unchecked. That comparison came before terminated faces were made to keep their order, and a rerun of most of those cases was no better. The calculated gap is 5.30 eV, against a measured 5.47 (as quoted by Baumann and Nemanich, Journal of Applied Physics 83, 2072, 1998). So these values are this method's, and aren't known to be a real contact's.", "properties": {}}, "notes": ["with one cell, the barrier is that of the arrangement found, and another search could give a different one", "every interface is clean and at 0 K; the search lets the outer 3 to 4 Å of each crystal mix, which for a reactive metal can take up most or all of the contact, as that may be only 11 Å thick", "the search is short and can miss the lowest arrangement, and the barriers have no image lowering or band bending", "the k-mesh is shifted to leave out the zone's centre, so states at a band's very edge aren't sampled; a negative barrier means that the Fermi level lies in the band, and its size is rough", "VASP supplied the band edges' small steps from the k-mesh to the true extrema, and the spin–orbit shift"], "electron_barrier_eV": 4.41, "hole_barrier_eV": 0.88, "hse06_band_gap_eV": 5.3, "interface_energy_J_per_m2": 4.72, "interface_energy_with_no_reservoir_J_per_m2": 4.72, "values_are": "means over the cells", "cells_without_a_result": 0, "barrier_standard_error_eV": 0.14, "barrier_standard_error_is": "from the 0.14 eV by which such a contact's cells usually scatter", "chemical_potentials_against_the_elements_eV": {"C": 0.0, "Au": -0.01, "Cu": -0.05}, "cells": [{"contact_face": "(100)", "contact_strains_percent": [-0.7, -0.7], "area_angstrom2": 31.7, "formula": "C95Au24Cu8", "electron_barrier_eV": 4.41, "hole_barrier_eV": 0.88, "interface_energy_J_per_m2": 4.72, "rough_electron_barriers_at_the_semiconductors_upper_and_lower_faces_from_the_field_in_its_middle_eV": [4.32, 4.5], "k_mesh": [6, 6, 1], "largest_force_eV_per_angstrom": 0.34, "relaxation_settled": true, "thickest_mixed_layer_angstrom": 0.0, "contact_atoms": 32, "contact_atoms_over_3.6_angstrom_from_the_semiconductors": 24, "structure_from_the_learned_potential": {"lattice_angstrom": [[2.518, 5.035, 0.0], [-5.035, 2.518, 0.0], [0.045, 0.362, 34.133]], "species": ["Au", "Au", "Au", "Au", "Cu", "Cu", "Au", "Au", "C", "C", "C", "C", "C", "C", "C", "C", "C", "C", "C", "C", "C", "C", "C", "C", "C", "C", "C", "C", "C", "C", "C", "C", "C", "C", "C", "C", "C", "C", "C", "C", "C", "C", "C", "C", "C", "C", "C", "C", "C", "C", "C", "C", "C", "C", "C", "C", "C", "C", "C", "C", "C", "C", "C", "C", "C", "C", "C", "C", "C", "C", "C", "C", "C", "C", "C", "C", "C", "C", "C", "C", "C", "C", "C", "C", "C", "C", "C", "C", "C", "C", "C", "C", "C", "C", "C", "C", "C", "C", "C", "C", "C", "C", "C", "Au", "Au", "Au", "Au", "Au", "Au", "Cu", "Cu", "Au", "Au", "Au", "Au", "Cu", "Au", "Cu", "Au", "Au", "Au", "Au", "Au", "Cu", "Au", "Cu", "Au"], "cartesian_positions_angstrom": [[-4.407, 3.986, -12.049], [-0.706, 5.394, -11.834], [-1.847, 2.772, -11.893], [-3.253, 6.598, -11.717], [-3.748, 2.397, -9.92], [1.2, 2.432, -9.792], [-1.172, 0.964, -9.593], [-1.328, 4.06, -9.525], [-1.267, 2.513, -8.038], [-3.775, 2.014, -7.976], [1.26, 3.026, -7.963], [1.257, 4.643, -7.891], [-1.252, 5.435, -7.878], [-2.517, 2.452, -7.189], [-0.007, 2.593, -7.189], [-2.503, 7.461, -7.127], [-2.534, 5.134, -7.119], [0.007, 5.046, -7.082], [-2.546, 3.787, -6.296], [0.039, 1.259, -6.306], [-0.062, 3.794, -6.199], [-2.452, 1.257, -6.193], [-2.522, 6.297, -6.139], [-3.774, 3.775, -5.377], [-1.219, 1.266, -5.35], [-1.286, 3.782, -5.345], [-1.247, 6.292, -5.315], [1.241, 3.784, -5.308], [-1.259, 2.525, -4.452], [-3.767, 2.517, -4.454], [1.248, 2.516, -4.452], [1.264, 5.046, -4.44], [-1.262, 5.038, -4.44], [0.0, 5.036, -3.561], [-2.518, 2.518, -3.561], [-2.518, 5.036, -3.561], [0.0, 0.0, -3.561], [0.0, 2.518, -3.561], [0.0, 6.294, -2.67], [-2.518, 3.777, -2.67], [-2.518, 6.294, -2.67], [0.0, 1.259, -2.67], [0.0, 3.777, -2.67], [1.259, 3.777, -1.78], [-1.259, 1.259, -1.78], [-1.259, 3.777, -1.78], [-1.259, 6.294, -1.78], [-3.777, 3.777, -1.78], [1.259, 5.036, -0.89], [-1.259, 2.518, -0.89], [-1.259, 5.036, -0.89], [-3.777, 2.518, -0.89], [1.259, 2.518, -0.89], [-2.518, 5.036, 0.0], [0.0, 0.0, 0.0], [0.0, 2.518, 0.0], [0.0, 5.036, 0.0], [-2.518, 2.518, 0.0], [-2.518, 6.294, 0.89], [0.0, 1.259, 0.89], [0.0, 3.777, 0.89], [-2.518, 1.259, 0.89], [-2.518, 3.777, 0.89], [-1.259, 3.777, 1.78], [-1.259, 6.294, 1.78], [-3.777, 3.777, 1.78], [1.259, 3.777, 1.78], [-1.259, 1.259, 1.78], [-1.259, 5.036, 2.67], [-3.777, 2.518, 2.67], [1.259, 2.518, 2.67], [1.259, 5.036, 2.67], [-1.259, 2.518, 2.67], [0.0, 2.518, 3.561], [0.0, 5.036, 3.561], [-2.518, 2.518, 3.561], [-2.518, 5.036, 3.561], [0.0, 0.0, 3.561], [-2.509, 3.77, 4.443], [-2.532, 6.297, 4.438], [-0.001, 3.779, 4.455], [-0.004, 1.266, 4.45], [0.004, 6.287, 4.451], [-3.774, 3.794, 5.304], [-1.266, 6.278, 5.305], [1.254, 3.81, 5.354], [-1.256, 3.754, 5.351], [-1.257, 1.264, 5.38], [-3.778, 2.52, 6.132], [1.263, 2.576, 6.197], [-1.263, 4.981, 6.201], [1.266, 5.074, 6.302], [-1.266, 2.492, 6.301], [-2.522, 5.036, 7.071], [-2.617, 2.504, 7.12], [-4.942, 2.536, 7.122], [-0.062, 5.036, 7.201], [0.066, 2.525, 7.202], [-2.915, 3.782, 7.871], [-2.131, 6.291, 7.867], [-0.532, 6.298, 7.961], [0.523, 1.256, 7.964], [-0.002, 3.781, 8.05], [-1.592, 3.695, 9.534], [1.591, 3.856, 9.534], [-0.268, 6.262, 10.135], [0.255, 1.299, 10.137], [0.0, 3.777, 11.824], [-2.515, 5.038, 11.9], [-3.777, 2.519, 12.189], [-1.264, 1.259, 12.251], [-0.626, 5.681, 14.065], [1.883, 4.402, 14.06], [0.626, 1.879, 14.053], [-1.883, 3.157, 14.058], [0.002, 3.786, 16.092], [-1.247, 1.274, 16.116], [-3.775, 2.524, 16.092], [-2.526, 5.034, 16.108], [-0.63, 5.676, 18.128], [1.887, 4.409, 18.135], [0.64, 1.89, 18.177], [-1.873, 3.161, 18.158], [0.012, 3.784, 20.214], [-1.295, 1.216, 20.177], [-3.753, 2.518, 20.156], [-2.468, 5.1, 20.208]]}, "structure_relaxed_in_r2scan": {"lattice_angstrom": [[2.518, 5.035, 0.0], [-5.035, 2.518, 0.0], [0.131, 0.367, 33.834]], "species": ["Au", "Au", "Au", "Au", "Cu", "Cu", "Au", "Au", "C", "C", "C", "C", "C", "C", "C", "C", "C", "C", "C", "C", "C", "C", "C", "C", "C", "C", "C", "C", "C", "C", "C", "C", "C", "C", "C", "C", "C", "C", "C", "C", "C", "C", "C", "C", "C", "C", "C", "C", "C", "C", "C", "C", "C", "C", "C", "C", "C", "C", "C", "C", "C", "C", "C", "C", "C", "C", "C", "C", "C", "C", "C", "C", "C", "C", "C", "C", "C", "C", "C", "C", "C", "C", "C", "C", "C", "C", "C", "C", "C", "C", "C", "C", "C", "C", "C", "C", "C", "C", "C", "C", "C", "C", "C", "Au", "Au", "Au", "Au", "Au", "Au", "Cu", "Cu", "Au", "Au", "Au", "Au", "Cu", "Au", "Cu", "Au", "Au", "Au", "Au", "Au", "Cu", "Au", "Cu", "Au"], "cartesian_positions_angstrom": [[-4.518, 3.994, -11.971], [-0.778, 5.408, -11.817], [-1.948, 2.806, -11.875], [-3.344, 6.58, -11.713], [-3.786, 2.318, -9.93], [1.242, 2.402, -9.777], [-1.201, 0.968, -9.611], [-1.31, 4.051, -9.519], [-1.256, 2.517, -8.045], [-3.778, 2.009, -7.971], [1.263, 3.028, -7.954], [1.257, 4.634, -7.878], [-1.254, 5.433, -7.872], [-2.504, 2.45, -7.199], [-0.008, 2.58, -7.187], [-2.503, 7.465, -7.128], [-2.529, 5.131, -7.114], [0.002, 5.039, -7.081], [-2.549, 3.788, -6.308], [0.032, 1.252, -6.308], [-0.068, 3.788, -6.201], [-2.451, 1.253, -6.2], [-2.515, 6.3, -6.134], [-3.777, 3.777, -5.383], [-1.222, 1.261, -5.348], [-1.294, 3.779, -5.35], [-1.239, 6.292, -5.31], [1.24, 3.781, -5.311], [-1.259, 2.522, -4.455], [-3.766, 2.522, -4.454], [1.248, 2.517, -4.453], [1.262, 5.04, -4.439], [-1.262, 5.033, -4.438], [0.0, 5.036, -3.561], [-2.518, 2.518, -3.561], [-2.518, 5.036, -3.561], [0.0, 0.0, -3.561], [0.0, 2.518, -3.561], [0.0, 6.294, -2.67], [-2.518, 3.777, -2.67], [-2.518, 6.294, -2.67], [0.0, 1.259, -2.67], [0.0, 3.777, -2.67], [1.259, 3.777, -1.78], [-1.259, 1.259, -1.78], [-1.259, 3.777, -1.78], [-1.259, 6.294, -1.78], [-3.777, 3.777, -1.78], [1.259, 5.036, -0.89], [-1.259, 2.518, -0.89], [-1.259, 5.036, -0.89], [-3.777, 2.518, -0.89], [1.259, 2.518, -0.89], [-2.518, 5.036, 0.0], [0.0, 0.0, 0.0], [0.0, 2.518, 0.0], [0.0, 5.036, 0.0], [-2.518, 2.518, 0.0], [-2.518, 6.294, 0.89], [0.0, 1.259, 0.89], [0.0, 3.777, 0.89], [-2.518, 1.259, 0.89], [-2.518, 3.777, 0.89], [-1.259, 3.777, 1.78], [-1.259, 6.294, 1.78], [-3.777, 3.777, 1.78], [1.259, 3.777, 1.78], [-1.259, 1.259, 1.78], [-1.259, 5.036, 2.67], [-3.777, 2.518, 2.67], [1.259, 2.518, 2.67], [1.259, 5.036, 2.67], [-1.259, 2.518, 2.67], [0.0, 2.518, 3.561], [0.0, 5.036, 3.561], [-2.518, 2.518, 3.561], [-2.518, 5.036, 3.561], [0.0, 0.0, 3.561], [-2.509, 3.772, 4.441], [-2.523, 6.298, 4.438], [0.006, 3.777, 4.456], [-0.007, 1.267, 4.453], [-0.001, 6.286, 4.452], [-3.775, 3.797, 5.302], [-1.264, 6.276, 5.31], [1.261, 3.805, 5.356], [-1.25, 3.741, 5.35], [-1.264, 1.26, 5.383], [-3.778, 2.521, 6.128], [1.267, 2.576, 6.204], [-1.265, 4.968, 6.199], [1.269, 5.069, 6.307], [-1.268, 2.486, 6.31], [-2.515, 5.039, 7.07], [-2.61, 2.502, 7.116], [-4.944, 2.534, 7.119], [-0.065, 5.026, 7.201], [0.065, 2.531, 7.204], [-2.909, 3.78, 7.856], [-2.125, 6.295, 7.862], [-0.53, 6.296, 7.959], [0.531, 1.261, 7.956], [-0.002, 3.779, 8.058], [-1.588, 3.694, 9.541], [1.584, 3.863, 9.541], [-0.282, 6.247, 10.106], [0.294, 1.306, 10.108], [-0.001, 3.783, 11.826], [-2.518, 5.036, 11.854], [-3.771, 2.514, 12.142], [-1.254, 1.264, 12.19], [-0.62, 5.666, 13.982], [1.905, 4.416, 13.973], [0.628, 1.894, 13.972], [-1.899, 3.148, 13.968], [0.005, 3.781, 15.953], [-1.248, 1.275, 15.978], [-3.771, 2.531, 15.949], [-2.521, 5.033, 15.981], [-0.624, 5.668, 17.959], [1.902, 4.419, 17.967], [0.633, 1.909, 17.995], [-1.887, 3.161, 17.999], [0.012, 3.803, 20.0], [-1.281, 1.225, 19.97], [-3.759, 2.532, 19.928], [-2.487, 5.107, 20.004]]}}], "run_times": ["structure search with the learned potential PET-MAD (127 atoms): 1,194 s on 16 vCPUs (AMD EPYC).", "r²SCAN relaxation in our DFT code (127 atoms): 88 s on 16 vCPUs (AMD EPYC).", "r²SCAN single point in our DFT code (127 atoms): 335 s on 16 vCPUs (AMD EPYC)."]}